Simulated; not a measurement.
{"film": "amorphous In₂O₃", "defect": "one added H", "method": "Plane-wave PAW DFT in VASP 6.6.1, with the potentials In_d, Ga_d_GW, Zn, O and H, at 450 eV, in a periodic amorphous cell of about 72 metal atoms, made self-consistent at the one k-point (¼, ¼, ¼). Each run begins with a rough one in PBEsol, which in a charged cell gives a BRMIX warning, as it starts from neutral atoms. Every run is a single point at a structure that r²SCAN relaxed in our DFT code, in a cell that a learned potential had quenched. A defect's structure is a minimum from a search about one site. It needn't be the lowest there, nor its charge the stable one. The cell has one defect for about 100 O, and a uniform background cancels any charge. Its O are matched to the perfect film's by the least movement, which also names any vacant site, and a distance from the defect is from the nearest of that site and its H. r²SCAN and LAK are meta-GGAs, and HSE06 is a screened hybrid. A quadrupole coupling, as NMR sees it, is C_Q = eQV_zz/h, where V_zz is the largest principal value in size of the electric field gradient at the nucleus, with the atoms at rest and no spin. η is that tensor's asymmetry, from 0 to 1, and near 1 the sign of C_Q means little. Q is 2.85783 for ²H, −25.58 for ¹⁷O, 772 for ¹¹⁵In, 107 for ⁷¹Ga and 122 for ⁶⁷Zn, in mb (Pyykkö, Mol. Phys. 116, 1328, 2018), the last good to 8%. The cores are frozen, so their polarisation is left out. The atoms described are any H, any hydroxyl's O, the nearest metal to any H on metal and, where electrons are trapped, the nearby metal or pair of metals whose spheres gain most s electrons in r²SCAN. Beside an H, those must also match the metals that hold the electrons in our DFT code. If that leaves no O or no metal, the most changed one is added, which is that within 4 Å whose 1s level the defect moves most, up or down. In, Ga and Zn count as bonded to O within 2.65, 2.35 and 2.5 Å, and to H within 2.45, 2.2 and 2.25, and H to O within 1.3.", "film's_making": "The film is modelled by 7 cubic, periodic and stoichiometric cells of 180 atoms, with no surface and no hydrogen of their own. A learned potential cooled each from a melt, at 30 K/ps from 1,900 to 700 K, at no pressure. Most compositions were cooled more slowly, but those like this one then tend to crystallise. 5 more of this film's cells were dropped for beginning to crystallise. r²SCAN relaxed the cells to zero pressure, though a cube keeps a shear stress of about 1 GPa, and aged them: it put a vacancy (neutral, and +2) or a proton at each O, or a hydride beside each metal atom, relaxed, undid that and relaxed again, and kept any form that was over 0.04 eV lower with no O–O or metal–metal bond. A wider search can still find lower ones. A sputtered or ALD film isn't made so, and its structure may differ.", "known_errors": "Against PySCF's r²SCAN with all electrons in 11 small molecules, the gradients at In, Ga and Zn were on average 10 to 12% too small with the usual potentials, and 2 to 4% with semicore ones, which free the next s and p shells. With either they were about 4% too small at O, and 3% too large at H. In four cells of amorphous InGaZnO₄, semicore potentials raised In's by 10%, Ga's by 9% and Zn's by 4%. No value here is corrected for that. In five defects' cells with the usual potentials, a cutoff of 600 eV or four k-points moved an element's in r²SCAN by under 1% on average. No larger cell was tried, and no second code has repeated a film.", "lab_check": "Against seven measured couplings of Zn, Ga and O in crystalline oxides and hydroxides, r²SCAN's median miss was 20%, which misses our bar of 15%, LAK's 20% and HSE06's 18%. r²SCAN's were 20 to 26% too small at three Ga, 43% at the one Zn, and up to 17% too large at three O. With semicore potentials, which we tried afterwards, its median miss was 18%. We found none at In or H, or in a film.", "series": "Quadrupole couplings: added H atoms in amorphous In₂O₃", "cell": {"name": "cell 7, site 129", "atoms_with_no_defect": "In72 O108", "side_Å": 13.59, "film's_density_g/cm³": 6.77}, "charge": "−1", "hydrogen_is": "a hydroxyl", "atoms_within_4_Å_of_the_defect_or_described_below,_by_their_numbers_in_this_cell,_xyz_in_Å": "H 180: 0.00 0.00 0.00; O 162: -0.52 -0.76 -0.31; O 168: -0.25 1.80 -1.20; In 34: -1.04 0.19 -2.33; O 148: -1.68 1.05 1.76; In 55: 0.84 -2.54 0.04; In 1: -2.18 -1.19 1.05; O 75: 2.02 0.97 1.67; O 116: 2.42 -1.46 -0.62; In 24: -0.96 2.72 0.57; O 129: 1.62 -2.04 1.99; O 105: 0.89 -0.54 -3.24; O 176: -0.90 -3.08 1.15; In 31: 3.31 -0.63 1.09; O 139: -3.02 0.88 -1.91; O 130: -3.19 -1.97 -0.74; O 85: 0.11 -3.45 -1.77; O 112: -1.53 -1.65 -3.21; O 145: -2.00 -1.49 3.12", "about_this_form": ["In r²SCAN this form's highest filled level lies over the conduction edge or within 0.3 eV of it, so in a larger cell the band may take its electrons.", "Its H is bonded as at charge +1, and metals nearby trap the two further electrons. Except in Ga-rich films with no In, such forms nearly always lie over their site's form at +1 in HSE06, even with the Fermi level at the conduction edge.", "The film doesn't go back once this defect is undone, so its changes include a lasting rearrangement."], "nuclei": [{"nucleus": "²H of atom 180", "is": "a hydroxyl's H", "neighbours_(and_how_many_O_each_metal_has)": "nearest O at 0.973 and 2.18 Å; its O has In at 2.19 Å (6 O), In at 2.27 Å (6 O), In at 2.29 Å (5 O)", "C_Q_MHz": {"r²SCAN": 0.275, "LAK": 0.275, "HSE06": 0.277}, "η": {"r²SCAN": 0.0, "LAK": 0.01, "HSE06": 0.0}}, {"nucleus": "¹⁷O of atom 162", "is": "a hydroxyl's O", "neighbours_(and_how_many_O_each_metal_has)": "In at 2.19 Å (6 O), In at 2.27 Å (6 O), In at 2.29 Å (5 O); H at 0.973 Å", "from_the_defect_Å": 0.97, "in_the_perfect_film": "In at 2.12 Å (4 O), In at 2.18 Å (6 O), In at 2.25 Å (6 O), In at 2.28 Å (5 O)", "moved_from_there_Å": 0.3, "in_the_perfect_film_in_r²SCAN": {"C_Q_MHz": 1.55, "η": 0.67}, "C_Q_MHz": {"r²SCAN": -5.7, "LAK": -5.98, "HSE06": -5.63}, "η": {"r²SCAN": 0.19, "LAK": 0.17, "HSE06": 0.19}}, {"nucleus": "¹¹⁵In of atom 24", "is": "a metal with a share of the trapped electrons", "neighbours": "O at 2.12, 2.17 and 2.19 Å; nearest metal In at 3.19 Å", "from_the_defect_Å": 2.94, "in_the_perfect_film": "O at 2.04, 2.04, 2.05 and 2.12 Å; nearest metal In at 3.21 Å", "moved_from_there_Å": 1.95, "s_electrons_gained_in_r²SCAN": 0.15, "in_the_perfect_film_in_r²SCAN": {"C_Q_MHz": 259, "η": 0.79}, "C_Q_MHz": {"r²SCAN": 247, "LAK": 251, "HSE06": 263}, "η": {"r²SCAN": 0.23, "LAK": 0.18, "HSE06": 0.19}}], "other_atoms_within_4_Å": {"columns": "the atom (and its neighbours), its distance from the defect in Å, C_Q in MHz in the perfect film in r²SCAN, the same here in r²SCAN, LAK and HSE06, and η here in r²SCAN", "rows": ["O 168 (In3) 2.18 6.21 4.57 4.09 4.77 0.74", "In 34 (5 O) 2.56 374 363 361 384 0.55", "O 148 (In4, was In3) 2.65 4.33 -2.17 -1.95 -2.27 0.42", "In 55 (6 O) 2.68 146 242 242 253 0.89", "In 1 (6 O) 2.69 167 210 208 219 0.30", "O 75 (In3) 2.80 5.55 -4.37 -4.07 -4.62 0.77", "O 116 (In3) 2.89 5.12 5.49 4.92 5.80 0.29", "O 129 (In4) 3.27 -1.91 -1.71 -1.56 -1.84 0.25", "O 105 (In4) 3.40 2.98 2.85 2.65 3.02 0.86", "O 176 (In4) 3.41 -1.87 -1.43 -1.33 -1.53 0.65", "In 31 (6 O) 3.54 92 97 96 102 0.77", "O 139 (In3) 3.68 5.48 5.02 4.53 5.37 0.38", "O 130 (In4) 3.82 -2.51 2.42 2.31 2.51 0.56", "O 85 (In4) 3.88 1.21 -1.62 -1.52 -1.74 0.70", "O 112 (In4) 3.92 3.07 3.10 2.97 3.15 0.29", "O 145 (In4) 4.00 1.34 -2.84 -2.68 -2.96 0.96"]}, "run_times": ["r²SCAN ground state, with core levels and field gradients, in VASP, 2 runs (180 to 181 atoms): 506 to 638 s each on 16 vCPUs (AMD EPYC, Intel Xeon).", "LAK ground state, with core levels and field gradients, in VASP (181 atoms): 807 s on 16 vCPUs (AMD EPYC).", "HSE06 ground state, with core levels and field gradients, in VASP (181 atoms): 2,364 s on 16 vCPUs (Intel Xeon)."]}